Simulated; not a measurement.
{"formula": "AgIn5Te8", "space_group": "P-42m", "property": "surface energy and band edges", "of": {"face": "(1 0 1)", "termination": "2 Te, with 2 In at 0.76 Å beneath it as cut"}, "method": {"name": "r²SCAN+rVV10 on a slab, with HSE06 for the band edges that are marked so", "program": "dft", "known_error": "In our tests on ten faces, ionisation energies were on average 0.4 eV off in HSE06 and 0.8 in r²SCAN, and up to 1.1 and 1.7 too low (MgO), and seven faces' affinities 0.3 and 0.4 eV off on average, and up to 0.9 and 1.2; the surface energy is untested."}, "notes": ["The band edges are the crystal's own, and leave out the face's states in the gap.", "The cut breaks 4.6 In–Te (2.77 to 2.86 Å) bonds per nm², for the two new faces together.", "The slab is bare and stoichiometric. A learned potential (PET-OMat) chose its cut and starting positions, from which r²SCAN+rVV10 relaxed it, with its middle held. A reconstruction may have been missed.", "The remaining notes are on the crystal's structure and ground state.", "r²SCAN+rVV10 puts Cu's and Ag's filled d levels too high, so such a compound's gap is typically 0.6 to 1.1 eV too narrow, and can close.", "With spin–orbit coupling a gap in r²SCAN+rVV10 is usually too narrow, so it needn't be nearer the real one than the gap without."], "structure": {"cell": {"a": 6.23, "c": 12.595}, "sites": [["Ag", "1a", 0, 0, 0], ["In", "1b", 0.5, 0.5, 0.5], ["In", "4m", 0, 0.5, 0.244], ["Te", "4n", 0.2232, 0.2232, 0.3877], ["Te", "4n", 0.2727, 0.2727, 0.8883]], "relaxed_in": "r²SCAN+rVV10", "starting_structure": "a calculated one from the Materials Project", "slab": {"atoms": 42, "thickness_A": 16.8, "surface_cell": {"a": 6.23, "b": 14.05, "gamma": 90.0}}}, "values": {"surface_energy_J_per_m2": 0.5, "ionisation_energy_eV": 5.35, "electron_affinity_eV": 4.61, "ionisation_energy_hse06_eV": 5.6, "electron_affinity_hse06_eV": 4.5, "gap_at_face_eV": 0.61, "filled_surface_states_above_valence_top_eV": 0.12, "tensile_surface_stress_averaged_over_directions_N_per_m": 0.2, "outer_atoms_move_out_from_slab_middle_A": {"Te": {"least": 0.09, "greatest": 0.22}}}, "ground_state": {"method": "r²SCAN+rVV10", "program": "dft", "energy_above_hull_meV_per_atom": 0, "magnetic_order": "none"}, "notes_on_the_results": {"notes": ["The values leave out spin–orbit coupling, which takes the crystal's gap from 0.74 to 0.55 eV, and can move both band edges."]}, "run_times": {"this_property": ["The learned potential PET-OMat, first guess at the structure, which DFT may not use (14 atoms): 8 s on 4 vCPUs (AMD EPYC).", "The learned potential PET-OMat, screening and relaxations of candidate slabs, 3 runs (at most 128 atoms): from 64 s (1 face) to 8.1 min (12 faces) on 16 vCPUs, summing to 11 min.", "r²SCAN+rVV10 relaxation in a fixed cell, 9 runs (cell with vacuum): from 28 s (28 atoms, 8 k-points, 5 steps) to 8.8 min (140 atoms, 6 k-points, 8 steps) on 16 vCPUs (AMD EPYC), summing to 24 min.", "r²SCAN+rVV10 single point, 12 runs: from 16 s (28 atoms, 6 k-points, cell with vacuum) to 11 min (140 atoms, 15 k-points, cell with vacuum) on 16 vCPUs (AMD EPYC), summing to 22 min.", "r²SCAN+rVV10 single point, 3 runs: from 38 s (14 atoms, 70 k-points) to 52 s (14 atoms, 100 k-points) on 4 vCPUs (AMD EPYC), summing to 2.2 min.", "r²SCAN+rVV10 single point with band energies, 3 runs (cell with vacuum): from 88 s (42 atoms, 10 k-points, bands at 14 k-points) to 3.5 min (70 atoms, 10 k-points, bands at 10 k-points) on 16 vCPUs (AMD EPYC), summing to 6.7 min.", "r²SCAN+rVV10 single point with band energies (14 atoms, 75 k-points, bands at 1 k-point): 24 s on 4 vCPUs (AMD EPYC).", "r²SCAN+rVV10 single point with band energies (140 atoms, 15 k-points, bands at 9 k-points, cell with vacuum): 9.8 min on 32 vCPUs (AMD EPYC).", "HSE06 single point with band energies (14 atoms, 75 k-points, bands at 4 k-points): 53 s on 32 vCPUs (AMD EPYC).", "HSE06 single point (14 atoms, 75 k-points): 1.8 min on 32 vCPUs (AMD EPYC).", "HSE06 single point, 3 runs (cell with vacuum): from 76 s (28 atoms, 6 k-points) to 3.3 min (42 atoms, 3 k-points) on 16 vCPUs (AMD EPYC), summing to 6.5 min.", "Together these used 25 vCPU-hours.", "These runs were for 4 cuts of its faces together."]}}